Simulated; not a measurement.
{"material": "Ba₀.₅Sr₀.₅TiO₃/PbHf₀.₂₅Ge₀.₇₅O₃ on KSbO₃(001)", "family": "junctions of perovskite oxides", "design": {"substrate": "KSbO3", "face": "001", "first": "Ba0.5Sr0.5TiO3", "second": "PbHf0.25Ge0.75O3"}, "junction": "Ba₀.₅Sr₀.₅TiO₃/PbHf₀.₂₅Ge₀.₇₅O₃ on KSbO₃(001)", "structure": "perovskite", "substrate": "KSbO₃", "face": "(001)", "method": {"program": "dft", "version": "0.2.0 for most permittivities and relaxations of superlattices", "settings": "PAW at 520 eV. Each layer is relaxed in r²SCAN as a strained bulk crystal. Its band edges are those of a dielectric-dependent hybrid, which is PBE0 with its share of exact exchange set once to the inverse of the layer's electronic permittivity in r²SCAN. r²SCAN adds the shifts from a finer k-mesh and from spin–orbit coupling. The potentials at the atoms of an r²SCAN superlattice line up the two layers, whose middles are held while the interfaces relax, and the barriers are the mean of its two interfaces'."}, "check_against_measurements": {"summary": "The barrier for holes was compared with five measured junctions (Schafranek et al., 2011; Treske et al., 2015; Baniecki et al., 2017; Kim et al., 2019; Hoffmann et al., 2026), which are too few for a verdict. Two of the five are photoemission values that their authors think 0.3 and 0.4 eV too small, and two more junctions were left out since laboratories disagree. Its mean error was 0.58 eV in a value, more than the measured values' mean size of 0.34 eV, and 0.43 eV in a change between two junctions, which beats predicting no change (0.73 eV) only through one of the five. Two barriers calculated as 1.1 eV were measured as 0.16 and 0.30 eV, and one calculated as −0.54 eV as 0.15 eV. HSE06, which hadn't been chosen beforehand, did better on the same five, with 0.37 eV in a value and 0.16 eV in a change. The barrier for electrons did worse than predicting no change, with a mean error of 1.2 eV on six junctions, whose values were derived from valence offsets and gaps, or from tunnelling fits that their authors call underestimates (Kim et al., 2017 and 2019; Cho et al., 2021). Alloys and the gaps are unchecked.", "properties": {"barrier for holes": {"bar": "missed, with too few cases, an error in a change of 0.43 eV, against a bar of 0.35 and 0.73 for predicting no change, and an error in a value of 0.58 eV, against a bar of 0.17", "least_change_taken_as_resolved": "0.75 eV"}}, "failed": {"barrier for electrons": "an error in a change of 0.83 eV, against a bar of 0.13 and 0.27 for predicting no change"}}, "warnings": "An alloy is one small ordered cell, the interfaces are undoped, and the atoms don't vibrate. Whether a layer could be grown, or would relax its strain, separate or take another structure, is untested. Each bulk layer keeps a centre of inversion, so a ferroelectric is calculated unpolarised. The superlattice's free planes can polarise. In five junctions with a titanate, barring their moves in the plane changed the r²SCAN line-up by up to 0.05 eV. Relaxed in the DFT code's r²SCAN, eleven alloys' lattice constants lay from 0.1% below to 0.8% above the interpolated ones, so an alloy's strains can be out by that much. Two B cations in equal amounts are in rock-salt order, whose gap may be far from a random alloy's. The layers share an AO plane at one interface and a BO₂ plane at the other, and the barriers are the mean of the two. Those planes leave no charge even where the cations' valences differ, so any electron gas is left out.", "definitions": "The barrier for electrons is the second layer's conduction edge less the first's, and that for holes is the first's valence edge less the second's. Of the four methods, the last is the result, and the only one that the check against measurements speaks of. The substrate only sets the lattice in the plane. Strain is positive under tension, against a lattice that in an alloy is interpolated linearly between calculated ones.", "barriers_from_the_first_layer_into_the_second_eV": {"r²SCAN": {"electrons": 0.471, "holes": -0.459}, "HSE06": {"electrons": 0.367, "holes": -0.666}, "dielectric-dependent hybrid": {"electrons": 0.337, "holes": -0.613}, "that hybrid with spin–orbit coupling": {"electrons": 0.281, "holes": -0.597}}, "calculated_alignment": "staggered (type II)", "layers": [{"material": "Ba₀.₅Sr₀.₅TiO₃", "is_an_ordered_model_of_an_alloy": true, "strains_along_the_cell_vectors_in_the_plane_percent": [0.36, 0.36], "principal_strains_in_the_plane_percent": [0.36, 0.36], "strain_along_the_growth_percent": -0.25, "mean_bonds_A": {"Ti–O": 1.978}, "mean_B_O_B_angles_degrees": {"in the plane": 178.2, "across the plane": 180.0}, "electronic_permittivity_r2scan": 5.85, "share_of_exact_exchange": 0.171, "orbitals_of_the_edges_r2scan": {"valence": {"O 2p": 1.0}, "conduction": {"Ti 3d": 0.999}}, "gap_eV": {"r²SCAN": 2.191, "HSE06": 3.254, "dielectric-dependent hybrid": 3.281, "that hybrid with spin–orbit coupling": 3.268}, "structure_before_relaxing_A": {"symbols": ["O", "O", "O", "O", "O", "O", "O", "O", "O", "O", "O", "O", "Ti", "Ti", "Ti", "Ti", "Ba", "Sr", "Ba", "Sr"], "cell": [[5.606, 0.0, 0.0], [0.0, 5.606, 0.0], [0.0, 0.0, 7.883077]], "positions": [[1.26135, 1.54165, -0.197072], [4.06435, 1.26135, 0.197072], [1.54165, 4.34465, -0.197072], [4.34465, 4.06435, 0.197072], [0.280307, 0.0, 1.970769], [2.522693, 2.803, 1.970769], [1.26135, 1.54165, 4.138611], [4.06435, 1.26135, 3.744467], [1.54165, 4.34465, 4.138611], [4.34465, 4.06435, 3.744467], [-0.280307, 0.0, 5.912308], [3.083307, 2.803, 5.912308], [0.0, 0.0, 0.0], [2.803, 2.803, 0.0], [0.0, 0.0, 3.941539], [2.803, 2.803, 3.941539], [2.803, 0.0, 1.970769], [0.0, 2.803, 1.970769], [2.803, 0.0, 5.912308], [0.0, 2.803, 5.912308]]}, "structure_after_relaxing_A": {"symbols": ["O", "O", "O", "O", "O", "O", "O", "O", "O", "O", "O", "O", "Ti", "Ti", "Ti", "Ti", "Ba", "Sr", "Ba", "Sr"], "cell": [[5.606, 0.0, 0.0], [0.0, 5.606, 0.0], [0.0, 0.0, 7.879868]], "positions": [[1.379839, 1.423168, 7.879643], [4.226507, 1.423505, 0.000516], [1.379493, 4.182495, 7.879352], [4.226161, 4.182832, 0.000225], [0.000464, -0.000229, 1.969967], [2.802357, 2.803098, 1.969967], [1.379839, 1.423168, 3.940159], [4.226507, 1.423505, 3.939418], [1.379493, 4.182495, 3.94045], [4.226161, 4.182832, 3.939709], [5.605536, 0.000229, 5.909901], [2.803643, 2.802902, 5.909901], [-0.0, -0.0, 0.0], [2.803, 2.803, 0.0], [-0.0, -0.0, 3.939934], [2.803, 2.803, 3.939934], [2.803016, -6.6e-05, 1.969967], [1.1e-05, 2.803045, 1.969967], [2.802984, 6.6e-05, 5.909901], [-1.1e-05, 2.802955, 5.909901]]}}, {"material": "PbHf₀.₂₅Ge₀.₇₅O₃", "is_an_ordered_model_of_an_alloy": true, "strains_along_the_cell_vectors_in_the_plane_percent": [1.43, 1.43], "principal_strains_in_the_plane_percent": [1.43, 1.43], "strain_along_the_growth_percent": -0.86, "mean_bonds_A": {"Hf–O": 2.072, "Ge–O": 1.934}, "mean_B_O_B_angles_degrees": {"in the plane": 177.3, "across the plane": 175.2}, "electronic_permittivity_r2scan": 5.87, "share_of_exact_exchange": 0.17, "orbitals_of_the_edges_r2scan": {"valence": {"O 2s": 0.006, "O 2p": 0.68, "Ge 4p": 0.014, "Pb 6s": 0.293, "Pb 6p": 0.006}, "conduction": {"O 2s": 0.141, "O 2p": 0.198, "Hf 6s": 0.032, "Ge 4s": 0.558, "Pb 6s": 0.011, "Pb 6p": 0.052}}, "gap_eV": {"r²SCAN": 2.204, "HSE06": 2.955, "dielectric-dependent hybrid": 3.005, "that hybrid with spin–orbit coupling": 2.952}, "structure_before_relaxing_A": {"symbols": ["O", "O", "O", "O", "O", "O", "O", "O", "O", "O", "O", "O", "Hf", "Ge", "Ge", "Ge", "Pb", "Pb", "Pb", "Pb"], "cell": [[5.606, 0.0, 0.0], [0.0, 5.606, 0.0], [0.0, 0.0, 7.749726]], "positions": [[1.26135, 1.54165, -0.193752], [4.06435, 1.26135, 0.193752], [1.54165, 4.34465, -0.193752], [4.34465, 4.06435, 0.193752], [0.280287, 0.0, 1.937432], [2.522713, 2.803, 1.937432], [1.26135, 1.54165, 4.068615], [4.06435, 1.26135, 3.681111], [1.54165, 4.34465, 4.068615], [4.34465, 4.06435, 3.681111], [-0.280287, 0.0, 5.812295], [3.083287, 2.803, 5.812295], [0.0, 0.0, 0.0], [2.803, 2.803, 0.0], [0.0, 0.0, 3.874863], [2.803, 2.803, 3.874863], [2.803, 0.0, 1.937432], [0.0, 2.803, 1.937432], [2.803, 0.0, 5.812295], [0.0, 2.803, 5.812295]]}, "structure_after_relaxing_A": {"symbols": ["O", "O", "O", "O", "O", "O", "O", "O", "O", "O", "O", "O", "Hf", "Ge", "Ge", "Ge", "Pb", "Pb", "Pb", "Pb"], "cell": [[5.606, 0.0, 0.0], [-0.0, 5.606, 0.0], [-0.009923, -0.0032, 7.748709]], "positions": [[1.460678, 1.467206, 7.692785], [4.135286, 1.470242, 0.030047], [1.460791, 4.132558, 7.718662], [4.135399, 4.135594, 0.055924], [0.051212, 0.015836, 2.0539], [2.701009, 2.767381, 2.005348], [1.397415, 1.39893, 3.942106], [4.200057, 1.399853, 3.838088], [1.39602, 4.202946, 3.910621], [4.198662, 4.20387, 3.806603], [5.544865, -0.019037, 5.694809], [2.895068, 2.835419, 5.743361], [0.0, 0.0, -0.0], [2.803, 2.803, -0.0], [-0.004961, -0.0016, 3.874354], [2.798039, 2.8014, 3.874354], [2.819484, 0.019568, 2.023568], [0.040412, 2.8089, 2.021997], [2.776593, -0.022768, 5.725141], [-0.050335, 2.7939, 5.726712]]}}], "superlattice": {"thicknesses_A": {"Ba₀.₅Sr₀.₅TiO₃": 21.7, "PbHf₀.₂₅Ge₀.₇₅O₃": 25.2}, "atoms_held": [1, 3, 6, 8, 11, 14, 17, 20, 23, 26, 29, 31, 34, 36, 39, 42, 45, 48, 51, 53, 56, 59, 63, 66, 70, 73, 76, 79, 82, 85, 89, 92, 95, 98, 102, 105, 108, 111, 115, 118], "structure_before_relaxing_A": {"symbols": ["O", "O", "O", "O", "O", "O", "O", "O", "O", "O", "O", "O", "O", "O", "O", "O", "O", "O", "O", "O", "O", "O", "O", "O", "O", "O", "O", "O", "O", "O", "O", "O", "O", "Ti", "Ti", "Ti", "Ti", "Ti", "Ti", "Ti", "Ti", "Ti", "Ti", "Ti", "Ba", "Ba", "Ba", "Sr", "Sr", "Sr", "Ba", "Ba", "Sr", "Sr", "Sr", "O", "O", "O", "O", "O", "O", "O", "O", "O", "O", "O", "O", "O", "O", "O", "O", "O", "O", "O", "O", "O", "O", "O", "O", "O", "O", "O", "O", "O", "O", "O", "O", "O", "O", "O", "O", "O", "O", "O", "Hf", "Hf", "Hf", "Ge", "Ge", "Ge", "Ge", "Ge", "Ge", "Ge", "Ge", "Ge", "Ge", "Pb", "Pb", "Pb", "Pb", "Pb", "Pb", "Pb", "Pb", "Pb", "Pb", "Pb", "Pb", "Pb"], "cell": [[5.606, 0.0, 0.0], [0.0, 5.606, 0.0], [-0.03225, -0.0104, 46.852941]], "positions": [[1.347589, 1.412768, 46.852716], [1.379839, 1.423168, 7.879643], [1.379839, 1.423168, 15.759511], [4.226507, 1.423505, 7.880384], [4.226507, 1.423505, 15.760252], [1.347243, 4.172095, 46.852425], [1.379493, 4.182495, 7.879352], [1.379493, 4.182495, 15.75922], [4.226161, 4.182832, 7.880093], [4.226161, 4.182832, 15.759961], [0.000464, -0.000229, 1.969967], [0.000464, -0.000229, 9.849835], [0.000464, -0.000229, 17.729703], [2.802357, 2.803098, 1.969967], [2.802357, 2.803098, 9.849835], [2.802357, 2.803098, 17.729703], [1.379839, 1.423168, 3.940159], [1.379839, 1.423168, 11.820027], [1.379839, 1.423168, 19.699895], [4.226507, 1.423505, 3.939418], [4.226507, 1.423505, 11.819286], [4.226507, 1.423505, 19.699154], [1.379493, 4.182495, 3.94045], [1.379493, 4.182495, 11.820318], [1.379493, 4.182495, 19.700186], [4.226161, 4.182832, 3.939709], [4.226161, 4.182832, 11.819577], [4.226161, 4.182832, 19.699445], [-0.000464, 0.000229, 5.909901], [-0.000464, 0.000229, 13.789769], [2.803643, 2.802902, 5.909901], [2.803643, 2.802902, 13.789769], [2.803643, 2.802902, 21.669637], [-0.0, -0.0, 0.0], [-0.0, -0.0, 7.879868], [-0.0, -0.0, 15.759736], [2.803, 2.803, 7.879868], [2.803, 2.803, 15.759736], [-0.0, -0.0, 3.939934], [-0.0, -0.0, 11.819802], [-0.0, -0.0, 19.69967], [2.803, 2.803, 3.939934], [2.803, 2.803, 11.819802], [2.803, 2.803, 19.69967], [2.803016, -6.6e-05, 1.969967], [2.803016, -6.6e-05, 9.849835], [2.803016, -6.6e-05, 17.729703], [1.1e-05, 2.803045, 1.969967], [1.1e-05, 2.803045, 9.849835], [1.1e-05, 2.803045, 17.729703], [2.802984, 6.6e-05, 5.909901], [2.802984, 6.6e-05, 13.789769], [-1.1e-05, 2.802955, 5.909901], [-1.1e-05, 2.802955, 13.789769], [-1.1e-05, 2.802955, 21.669637], [1.46812, 1.469606, 23.55089], [1.458197, 1.466406, 31.299599], [1.448274, 1.463206, 39.048308], [4.132805, 1.469442, 23.636861], [4.122882, 1.466242, 31.38557], [4.112959, 1.463042, 39.134279], [4.135286, 1.470242, 0.030047], [1.468233, 4.134958, 23.576767], [1.45831, 4.131758, 31.325476], [1.448387, 4.128558, 39.074185], [4.132918, 4.134794, 23.662738], [4.122995, 4.131594, 31.411447], [4.113072, 4.128394, 39.160156], [4.135399, 4.135594, 0.055924], [0.048731, 0.015036, 25.660714], [0.038808, 0.011836, 33.409423], [0.028885, 0.008636, 41.158132], [2.698528, 2.766581, 25.612162], [2.688605, 2.763381, 33.360871], [2.678682, 2.760181, 41.10958], [1.394934, 1.39813, 27.54892], [1.385011, 1.39493, 35.297629], [1.375088, 1.39173, 43.046338], [4.197576, 1.399053, 27.444902], [4.187653, 1.395853, 35.193611], [4.17773, 1.392653, 42.94232], [1.393539, 4.202146, 27.517435], [1.383616, 4.198946, 35.266144], [1.373693, 4.195746, 43.014853], [4.196181, 4.20307, 27.413417], [4.186258, 4.19987, 35.162126], [4.176335, 4.19667, 42.910835], [5.552307, 5.589363, 21.552914], [5.542384, 5.586163, 29.301623], [5.532461, 5.582963, 37.050332], [5.522538, 5.579763, 44.799041], [2.892587, 2.834619, 29.350175], [2.882664, 2.831419, 37.098884], [2.872741, 2.828219, 44.847593], [-0.002481, -0.0008, 23.606814], [-0.012404, -0.004, 31.355523], [-0.022327, -0.0072, 39.104232], [2.800519, 2.8022, 23.606814], [2.790596, 2.799, 31.355523], [2.780673, 2.7958, 39.104232], [2.803, 2.803, 0.0], [-0.007442, -0.0024, 27.481168], [-0.017365, -0.0056, 35.229877], [-0.027288, -0.0088, 42.978586], [2.795558, 2.8006, 27.481168], [2.785635, 2.7974, 35.229877], [2.775712, 2.7942, 42.978586], [2.817003, 0.018768, 25.630382], [2.80708, 0.015568, 33.379091], [2.797157, 0.012368, 41.1278], [0.037931, 2.8081, 25.628811], [0.028008, 2.8049, 33.37752], [0.018085, 2.8017, 41.126229], [2.784035, 5.585632, 21.583246], [2.774112, 5.582432, 29.331955], [2.764189, 5.579232, 37.080664], [2.754266, 5.576032, 44.829373], [5.553184, 2.7931, 29.333526], [5.543261, 2.7899, 37.082235], [5.533338, 2.7867, 44.830944]]}, "structure_after_relaxing_A": {"symbols": ["O", "O", "O", "O", "O", "O", "O", "O", "O", "O", "O", "O", "O", "O", "O", "O", "O", "O", "O", "O", "O", "O", "O", "O", "O", "O", "O", "O", "O", "O", "O", "O", "O", "Ti", "Ti", "Ti", "Ti", "Ti", "Ti", "Ti", "Ti", "Ti", "Ti", "Ti", "Ba", "Ba", "Ba", "Sr", "Sr", "Sr", "Ba", "Ba", "Sr", "Sr", "Sr", "O", "O", "O", "O", "O", "O", "O", "O", "O", "O", "O", "O", "O", "O", "O", "O", "O", "O", "O", "O", "O", "O", "O", "O", "O", "O", "O", "O", "O", "O", "O", "O", "O", "O", "O", "O", "O", "O", "O", "Hf", "Hf", "Hf", "Ge", "Ge", "Ge", "Ge", "Ge", "Ge", "Ge", "Ge", "Ge", "Ge", "Pb", "Pb", "Pb", "Pb", "Pb", "Pb", "Pb", "Pb", "Pb", "Pb", "Pb", "Pb", "Pb"], "cell": [[5.606, 0.0, 0.0], [0.0, 5.606, 0.0], [-0.03225, -0.0104, 46.852941]], "positions": [[1.34521, 1.469991, 46.851583], [1.379839, 1.423168, 7.879643], [1.412227, 1.431614, 15.758353], [4.226507, 1.423505, 7.880384], [4.261837, 1.420071, 15.748247], [1.359345, 4.178313, 46.899359], [1.379493, 4.182495, 7.879352], [1.410754, 4.178254, 15.755516], [4.226161, 4.182832, 7.880093], [4.26126, 4.190794, 15.744859], [-0.011145, 0.023708, 1.935656], [0.000464, -0.000229, 9.849835], [-0.017982, -0.005368, 17.707214], [2.775517, 2.816666, 1.922847], [2.802357, 2.803098, 9.849835], [2.815461, 2.806622, 17.71769], [1.333426, 1.414258, 3.926728], [1.379839, 1.423168, 11.820027], [1.322958, 1.420994, 19.648203], [4.183547, 1.443428, 3.92248], [4.226507, 1.423505, 11.819286], [4.165228, 1.419029, 19.694666], [1.328525, 4.19735, 3.923075], [1.379493, 4.182495, 11.820318], [1.329926, 4.182664, 19.65975], [4.180551, 4.185523, 3.922922], [4.226161, 4.182832, 11.819577], [4.174805, 4.169695, 19.699197], [-0.011164, 0.001902, 5.90123], [-0.000464, 0.000229, 13.789769], [2.782127, 2.807772, 5.891814], [2.803643, 2.802902, 13.789769], [2.741998, 2.771125, 21.647091], [0.04422, -0.116173, 0.0131], [0.0, 0.0, 7.879868], [-0.066048, -0.00489, 15.748222], [2.803, 2.803, 7.879868], [2.733851, 2.799617, 15.7646], [0.086789, -0.006912, 3.936595], [0.0, 0.0, 11.819802], [0.102053, 0.006372, 19.656796], [2.897752, 2.808242, 3.909786], [2.803, 2.803, 11.819802], [2.884074, 2.814116, 19.706261], [2.826612, 0.01919, 1.938413], [2.803016, -6.6e-05, 9.849835], [2.810769, 0.001575, 17.722636], [0.033426, 2.75044, 1.935623], [1.1e-05, 2.803045, 9.849835], [-0.000262, 2.803342, 17.698225], [2.819528, 0.003486, 5.903861], [2.802984, 6.6e-05, 13.789769], [0.034003, 2.801234, 5.906062], [-1.1e-05, 2.802955, 13.789769], [0.050324, 2.811236, 21.596004], [1.460714, 1.45972, 23.608117], [1.458197, 1.466406, 31.299599], [1.424136, 1.489312, 39.100112], [4.119619, 1.452935, 23.553299], [4.122882, 1.466242, 31.38557], [4.085014, 1.445861, 39.153261], [4.147513, 1.463891, -0.018014], [1.424778, 4.090549, 23.604158], [1.45831, 4.131758, 31.325476], [1.446323, 4.131609, 39.066347], [4.133778, 4.124224, 23.519835], [4.122995, 4.131594, 31.411447], [4.115708, 4.127388, 39.109063], [4.187982, 4.185534, 0.049241], [-0.040936, -0.076426, 25.673165], [0.038808, 0.011836, 33.409423], [-0.086176, -0.019098, 41.197442], [2.754132, 2.694136, 25.619055], [2.688605, 2.763381, 33.360871], [2.652528, 2.767699, 41.136721], [1.316544, 1.279308, 27.481029], [1.385011, 1.39493, 35.297629], [1.218785, 1.28401, 43.037327], [4.104225, 1.349613, 27.480089], [4.187653, 1.395853, 35.193611], [3.993118, 1.521794, 43.035565], [1.436616, 4.071666, 27.482572], [1.383616, 4.198946, 35.266144], [1.341638, 4.064489, 43.012649], [4.2749, 4.170804, 27.489472], [4.186258, 4.19987, 35.162126], [4.136987, 4.345735, 43.019788], [5.548459, 5.615933, 21.586241], [5.570855, 5.53585, 29.305019], [5.532461, 5.582963, 37.050332], [5.495412, 5.595204, 44.885841], [2.764731, 2.698369, 29.343561], [2.882664, 2.831419, 37.098884], [2.66587, 2.81127, 44.928159], [0.005705, -0.001472, 23.621234], [-0.012404, -0.004, 31.355523], [-0.017154, -0.041884, 39.12764], [2.817068, 2.819416, 23.547496], [2.790596, 2.799, 31.355523], [2.796101, 2.822939, 39.094156], [2.840469, 2.813318, 0.006702], [-0.070585, 0.075586, 27.487802], [-0.017365, -0.0056, 35.229877], [0.111246, -0.155452, 43.04139], [2.925958, 2.944161, 27.482077], [2.785635, 2.7974, 35.229877], [2.915834, 2.983956, 43.018628], [2.790946, 0.236894, 25.63521], [2.80708, 0.015568, 33.379091], [2.91982, 0.240219, 41.166192], [0.214079, 2.90688, 25.640986], [0.028008, 2.8049, 33.37752], [0.199041, 2.703383, 41.151407], [2.9337, 5.649421, 21.631754], [2.777516, 5.811925, 29.348993], [2.764189, 5.579232, 37.080664], [2.9501, 5.809602, 44.89745], [5.778221, 2.904035, 29.334928], [5.543261, 2.7899, 37.082235], [5.754686, 2.615739, 44.936317]]}}, "run_times": ["r²SCAN relaxation of a strained layer in the DFT code, 4 runs (20 atoms): 27 to 55 s each on 16 vCPUs (AMD EPYC).", "r²SCAN bands and permittivity of a strained layer in the DFT code, 2 runs (20 atoms): 125 to 158 s each on 16 vCPUs (Intel Xeon).", "r²SCAN, HSE06, dielectric-dependent hybrid and spin–orbit levels of a strained layer in the DFT code, 2 runs (20 atoms): 170 to 301 s each on 16 vCPUs (AMD EPYC, Intel Xeon).", "r²SCAN relaxation of the superlattice (120 atoms): 331 s on 16 vCPUs (AMD EPYC)."]}